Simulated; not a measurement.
{"formula": "PbCoOsO6", "space_group": "P312", "property": "effective masses", "method": {"name": "r²SCAN+U without spin–orbit coupling or phonons, as the bare bands' conductivity masses, averaged over each edge's carriers at 300 K", "program": "The DFT code and BoltzTraP2 26.3.1"}, "notes": ["A carrier's mass is the harmonic mean over directions.", "The distance to the next band is the least at one k-point, among the states within 0.1 eV of the edge.", "The moments are held in their order, which a real crystal may have lost at 300 K. Another order, even of nearly the same energy, can halve or double a heavy mass.", "These masses can depend strongly on the U, and with the same U two codes differed by a quarter in one of our tests. Real carriers in such a crystal may hop as small polarons, which are left out.", "The remaining notes are on the crystal's structure and ground state.", "The ground state's two gaps alone don't show whether spin–orbit coupling has inverted the bands.", "With spin–orbit coupling a gap in r²SCAN+U is usually too narrow, unless the bands are inverted, so it needn't be nearer the real one than the gap without.", "The magnetic orders were compared without spin–orbit coupling, which is strong on Os, and can change which is lowest.", "r²SCAN+U can choose the wrong magnetic order, or give one to a crystal that really has none."], "caution": "Some of these results are doubtful; see the notes after them.", "values": {"electron_mass_mₑ": 0.81, "electron_masses_by_direction_mₑ": {"in the ab plane": 1.8, "along c": 0.39}, "electron_density_of_states_mass_mₑ": 3.3, "effective_density_of_conduction_states_at_300_K_per_cm3": 1.5e+20, "distance_to_the_next_conduction_band_of_its_spin_eV": 0.37, "hole_mass_mₑ": 7.0, "hole_masses_by_direction_mₑ": {"in the ab plane": 9.2, "along c": 4.7}, "hole_density_of_states_mass_mₑ": 3.9, "effective_density_of_valence_states_at_300_K_per_cm3": 1.9e+20, "distance_to_the_next_valence_band_of_its_spin_eV": 0.04}, "structure": {"cell": {"a": 5.066, "c": 5.149}, "sites": [["Pb", "1a", 0, 0, 0], ["Co", "1d", "1/3", "2/3", 0.5], ["Os", "1f", "2/3", "1/3", 0.5], ["O", "6l", 0.0003, 0.3871, 0.7032]], "relaxed_in": "r²SCAN+U (U = 2.3 eV on Co)", "starting_structure": "a calculated one from the Alexandria database"}, "ground_state": {"method": "r²SCAN+U", "program": "dft", "energy_above_hull_meV_per_atom": 31, "magnetic_order": "antiferromagnetic"}, "notes_on_the_results": {"notes": ["Spin–orbit coupling, which is left out, takes much of r²SCAN+U's gap, so the real masses may be far from these, and even several times lighter.", "The gap of these bands, 0.26 eV, is well under HSE06's, 0.68, but HSE06 can overstate the gaps of such compounds, so either may be the nearer.", "The real crystal may be a metal, without these band edges.", "The magnetic cell is twice as large as the crystal's primitive cell. That folds the bands, so the next band can be the same one, brought from another wavevector.", "The remaining notes are on the crystal's structure and ground state.", "The crystal has moments on Os, which has no U, and in our tests on such compounds so narrow a gap in r²SCAN+U was typically a seventh of HSE06's."], "on_the_method": {"known_error": "We have no test on magnets or on bands as narrow as its holes', whose masses depend strongly on the functional and the U, and whose real carriers often hop as small polarons."}}, "run_times": {"this_property": ["r²SCAN+U single point with band energies, 6 runs (18 atoms, 256 k-points, spin-polarised): from 23 s (bands at 35 k-points) to 2.1 min (bands at 320 k-points) on 16 vCPUs (Intel Xeon), summing to 7.5 min.", "BoltzTraP2, band interpolation and Boltzmann transport (18 atoms, 8 bands, 519 irreducible k-points): 22 s on 4 vCPUs (AMD EPYC).", "Together these used 2.0 vCPU-hours."]}}